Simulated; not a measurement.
{"formula": "TiIrGe", "space_group": "Ima2", "property": "Mössbauer parameters", "of": {"nucleus": "193Ir"}, "method": {"name": "r²SCAN", "program": "dft", "known_error": "These runs use the DFT code's usual PAW data, as the ground state did."}, "notes": ["The hyperfine field rests on the calculated magnetic order, leaves out its orbital and dipolar parts, which can be as large, and isn't given as a value. It has hardly been tested at this nucleus, and may be several times off.", "Spin–orbit coupling is left out, which can move the gradients at and beside Ir. In our tests it moved some heavy elements' by next to nothing, and Bi's in Bi₂Se₃ by over half.", "The gradients are those of the magnetic state, whose order, uneven filling of the orbitals or slight distortion can give a site a gradient or an asymmetry that the structure's symmetry forbids.", "Where the asymmetry is near 1, the signs and Vzz's axis say little.", "The remaining notes are on the crystal's structure and ground state.", "r²SCAN can give a metal moments that are too large, or that the real one lacks, and can choose the wrong order."], "caution": "The crystal's structure or ground state is in some doubt; see the notes after the results.", "structure": {"cell": {"a": 7.398, "b": 11.243, "c": 6.534}, "sites": [["Ti", "4b", 0.25, 0.0004, 0], ["Ti", "4b", 0.25, 0.1958, 0.3731], ["Ti", "4b", 0.25, 0.7263, 0.8429], ["Ir", "4a", 0, 0, 0.3231], ["Ir", "8c", 0.0464, 0.1239, 0.703], ["Ge", "4b", 0.25, 0.5427, 0.0795], ["Ge", "8c", 0.0033, 0.1676, 0.0746]], "relaxed_in": "r²SCAN", "starting_structure": "a calculated one from the Materials Project"}, "values": {"sites": {"Ir1": {"isomer_shift_mm_per_s": -0.24, "quadrupole_splitting_mm_per_s": 0.64, "Vzz_1e21_V_per_m2": 3.65, "asymmetry": 0.94, "Vzz_axis": "at 73° to its shortest bond (to Ge)", "contact_hyperfine_field_T": null}, "Ir2": {"isomer_shift_mm_per_s": -0.2, "quadrupole_splitting_mm_per_s": 0.33, "Vzz_1e21_V_per_m2": 1.95, "asymmetry": 0.78, "Vzz_axis": "at 65° to its shortest bond (to Ge)", "contact_hyperfine_field_T": null}}, "mean_isomer_shift_mm_per_s": -0.21}, "ground_state": {"method": "r²SCAN", "program": "dft", "energy_above_hull_meV_per_atom": 7, "magnetic_order": "ferromagnetic", "kind_of_order_is_decided_in_this_method": false}, "notes_on_the_results": {"notes": ["The parameters are for atoms at rest. Velocities are for the γ ray of 73 keV. The splitting has the sign of eQVzz, for the ground level's tabulated quadrupole moment Q of +751 mb (Stone, IAEA, INDC(NDS)-0833, 2021). A site's number counts its element's sites in the structure's order.", "At Ir1 the calculation gives a contact hyperfine field of −17.7 T, counted as positive along the crystal's net spin moment.", "At Ir2 the calculation gives a contact hyperfine field of −8.9 T, counted as positive along the crystal's net spin moment.", "By Löwdin's projections in the DFT code, Ir1's d orbitals hold 8.09 electrons, and dxy + dx²−y² − (dxz + dyz)/2 − dz² is −0.16, with z along the axis of Vzz; Ir2's d orbitals hold 8.05 electrons, and dxy + dx²−y² − (dxz + dyz)/2 − dz² is −0.04, with z along the axis of Vzz. These counts move charge from anions to cations, so they compare only between sites with like neighbours, and to about 0.03 electron. A positive imbalance makes Vzz more positive, but uneven p orbitals, which aren't counted, often outweigh it.", "The isomer shift is against Ir metal, from the density at the nucleus by a straight line that is fitted to the measured shifts of 7 sites. So few sites make the known error itself unsure, and five of them are complex ions, which we calculated in salts of our own choice.", "The remaining notes are on the crystal's structure and ground state.", "The crystal lies 7 meV per atom above another structure of this formula, one from the Materials Project in space group Pnma.", "The magnetic order is undecided, since the lowest states are too close to rank with confidence."]}, "run_times": {"this_property": ["r²SCAN single point with electric field gradients (18 atoms, 720 k-points, spin-polarised): 6.8 min on 16 vCPUs (Intel Xeon).", "r²SCAN single point with electric field gradients on a coarser k-mesh as a check (18 atoms, 384 k-points, spin-polarised): 4.7 min on 16 vCPUs (Intel Xeon).", "r²SCAN single point (18 atoms, 384 k-points, spin-polarised): 2.6 min on 16 vCPUs (AMD EPYC).", "Together these used 3.8 vCPU-hours."]}}